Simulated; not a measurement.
{"formula": "CrTa2O6", "space_group": "P2_1/c", "property": "electronic permittivity and Born charges", "method": {"name": "HSE06 perturbation theory, with the ions held, on the structure from r²SCAN+U (U = 1 eV on Cr), in its magnetic order", "program": "dft", "known_error": "In our tests of HSE06 on 15 magnetic insulators, beside four in which it gave no value or didn't finish, the electronic permittivity was typically 6% from the measured one, and no crystal's mean error was much over 10%, except in two compounds of Eu, whose values were 20 and 51% too high."}, "notes": ["The indices and the reflectance, at normal incidence, hold well below the gap and above the vibrations, and the polarisability is by Clausius and Mossotti's relation. A single permittivity is a mean over directions, and the single index and the reflectance follow from the mean electronic permittivity. The principal indices are listed lowest first, and the birefringence is their spread.", "Tensors have x along a and y in the plane of a and b, and a Born tensor is that of the atom at its site's listed position, with a row for each direction of the field. An element's sites are numbered in the structure's order.", "The structure's stability wasn't tested in HSE06.", "The values leave out spin–orbit coupling.", "The remaining notes are on the crystal's structure and ground state.", "In our tests on oxides, the gap in r²SCAN with a U missed measured ones by 0.5 eV on average, and was about as often too wide as too narrow.", "r²SCAN+U can choose the wrong magnetic order, or give one to a crystal that really has none."], "caution": "Some of these results are doubtful; see the notes after them.", "values": {"electronic_permittivity": 5.63, "refractive_index": 2.37, "principal_refractive_indices": [2.346, 2.381, 2.389], "birefringence": 0.043, "reflectance_below_the_gap": 0.166, "electronic_polarisability_Å3_per_formula_unit": 15.1, "electronic_permittivity_tensor": [[5.64, 0, 0.07], [0, 5.71, 0], [0.07, 0, 5.54]], "born_charges_e": [{"site": "Cr", "mean": 2.27, "tensor": [[2.27, -0.23, -0.19], [-0.21, 2.26, -0.32], [-0.26, -0.29, 2.28]]}, {"site": "Ta", "mean": 7.37, "tensor": [[7.14, -0.84, -0.22], [-0.89, 7.22, -0.04], [-0.29, -0.01, 7.74]]}, {"site": "O1", "mean": -2.87, "tensor": [[-3.12, -1.83, -0.73], [-1.63, -2.91, -0.58], [-0.41, -0.43, -2.57]]}, {"site": "O2", "mean": -2.61, "tensor": [[-2.0, 0.8, 0.13], [0.8, -2.01, 0.1], [-0.09, -0.08, -3.82]]}, {"site": "O3", "mean": -3.02, "tensor": [[-3.15, -1.79, 0.93], [-2.06, -3.43, 1.12], [0.91, 0.91, -2.49]]}]}, "structure": {"cell": {"a": 4.748, "b": 4.756, "c": 10.319, "beta": 116.14}, "sites": [["Cr", "2a", 0, 0, 0], ["Ta", "4e", 0.3322, 0.0163, 0.3326], ["O", "4e", 0.0266, 0.1867, 0.8264], ["O", "4e", 0.3103, 0.6893, 0.9989], ["O", "4e", 0.3913, 0.226, 0.1839]], "relaxed_in": "r²SCAN+U (U = 1 eV on Cr)", "starting_structure": "a calculated one from the Materials Project"}, "ground_state": {"method": "r²SCAN+U", "program": "dft", "energy_above_hull_meV_per_atom": 22, "magnetic_order": "antiferromagnetic"}, "notes_on_the_results": {"notes": ["Where the gap without exact exchange is narrow or closed, as it is here, HSE06's electronic permittivity can be far off.", "The remaining notes are on the crystal's structure and ground state.", "The lowest calculated mixture of competing phases rests on the fitted energy of Cr, with which that metal's compounds are usually off by 0.1 eV for each of its atoms, and seldom by over 0.3. Alloys and other metal-rich compounds of Cr are left out in r²SCAN+U, and one of them might lower the mixture."]}, "run_times": {"this_property": ["HSE06 single point (18 atoms, 40 k-points, spin-polarised): 7.2 min on 16 vCPUs (Intel Xeon).", "HSE06 DFPT permittivity and Born charges with their ground state (18 atoms, 40 k-points, further k-points of its own for the field's response, spin-polarised): 11 min on 32 vCPUs (Intel Xeon).", "Together these used 8.0 vCPU-hours."]}}